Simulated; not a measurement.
{"material": "amorphous La₀.₇B₀.₃O₁.₅ on GaN", "family": "amorphous insulators on GaN and silicon carbide", "design": {"channel": "GaN", "host": "La", "guest": "B", "share": 0.3, "nitrogen": 0}, "what": "one periodic stack of amorphous La₀.₇B₀.₃O₁.₅ and GaN(0001), with two interfaces", "formula": "Ga120La28B12H18N120O69", "method": "Quenched from the melt with the learned potential PET-MAD, and partly relaxed in r²SCAN with the channel's inner planes held. The barriers use this stack's line-up, HSE06 edges for the channel, and dielectric-dependent PBE0 edges for the vibrating glass. The channel is two mirrored halves, whose backs are capped with hydrogen and face each other across a gap.", "check_against_measurements": {"summary": "Barriers for holes were compared with 18 photoemission values from three groups, mostly of simple oxides on GaN. A change of insulator within one group's values was 0.63 eV off, against 1.03 eV for predicting no change, but among the metal oxides alone it was hardly better than predicting no change. Barriers for electrons failed the same check (1.6 eV off, no better than no change), and oxynitrides, the interface's own dipole and the other properties are unchecked.", "properties": {"barrier for holes": {"bar": "missed, with an error in a change of 0.63 eV, where 0.5 was allowed and predicting no change gives 1.03", "least_change_taken_as_resolved": "0.65 eV"}}, "failed": {"barrier for electrons": "an error in a change of 1.63 eV, against a bar of 0.50 and 1.60 for predicting no change"}}, "known_limit": "Against 12 measured cases on GaN and SiC, ten of this method's conduction edges were within about 0.8 eV, as often high as low. MgO's was about 3 eV too low, and that of an oxide of Al and Ti 1.5 eV too high. So a change in the barrier for electrons between insulators was no better than predicting none.", "caveats": ["By our own rule, a cell is partly crystallised if its cations' strongest Bragg peak is over half a perfect crystal's. Glassy ones have 0.15 to 0.4 of it, and some lie between.", "The hybrid's gaps of these glasses can miss those of real films by about 2 eV either way. Silica's is 9.9 eV against a measured 8.9 (Afanas'ev and Stesmans, 2000), and MgO's barriers on GaN are 2.3 eV for holes and 0.1 for electrons, against a measured 1.2 and 2.8 (Supardan and colleagues, 2019)."], "against_photoemission": "This very pair wasn't compared. In the check's La₂O₃ on GaN, the barrier for holes is 0.97 eV below one group's measured value. This design may miss by another amount.", "quench_ps": 13.8, "partly_crystallised": false, "strongest_bragg_peak_of_the_cations": 0.252, "barriers_ev": {"electrons": 1.849, "holes": 0.999}, "r2scan_gap_at_one_k_point_ev": 2.396, "largest_force_left_ev_angstrom": 0.327, "structure_from_learned_potential": {"lattice_angstrom": [[9.567, 5.524, 0.0], [-9.567, 5.524, 0.0], [0.0, 0.0, 46.008]], "sites_fractional": [["Ga", 0.0087, 0.5058, 0.6116], ["Ga", 0.1684, 0.8301, 0.6089], ["Ga", 0.0033, 0.994, 0.6079], ["Ga", 0.1567, 0.3214, 0.6115], ["Ga", 0.3309, 0.6629, 0.6056], ["Ga", 0.332, 0.163, 0.6127], ["Ga", 0.4969, 0.4983, 0.6106], ["Ga", 0.668, 0.8322, 0.6103], ["Ga", 0.4952, 0.9917, 0.6128], ["Ga", 0.6649, 0.3337, 0.6114], ["Ga", 0.8356, 0.6689, 0.6073], ["Ga", 0.8313, 0.1678, 0.6012], ["N", 0.1657, 0.6643, 0.5938], ["N", 0.3362, 0.0002, 0.5966], ["N", 0.1664, 0.1625, 0.596], ["N", 0.3261, 0.4897, 0.5962], ["N", 0.5019, 0.8316, 0.5958], ["N", 0.4978, 0.3313, 0.5969], ["N", 0.6647, 0.6649, 0.5957], ["N", 0.836, 0.0009, 0.5959], ["N", 0.6615, 0.1637, 0.5968], ["N", 0.8369, 0.499, 0.5977], ["N", 0.0019, 0.8306, 0.5938], ["N", 0.999, 0.3354, 0.5959], ["Ga", 0.1659, 0.6667, 0.5524], ["Ga", 0.3339, 0.0007, 0.5542], ["Ga", 0.1679, 0.1666, 0.5537], ["Ga", 0.3327, 0.4977, 0.5536], ["Ga", 0.5007, 0.8342, 0.5534], ["Ga", 0.4988, 0.3326, 0.5543], ["Ga", 0.6656, 0.6659, 0.5534], ["Ga", 0.8337, 0.998, 0.5524], ["Ga", 0.6629, 0.1661, 0.5531], ["Ga", 0.8342, 0.4994, 0.5541], ["Ga", 0.0009, 0.8329, 0.5523], ["Ga", 0.0029, 0.3365, 0.5527], ["N", 0.0, 0.5, 0.5395], ["N", 0.1667, 0.8333, 0.5395], ["N", 0.0, 0.0, 0.5395], ["N", 0.1667, 0.3333, 0.5395], ["N", 0.3333, 0.6667, 0.5395], ["N", 0.3333, 0.1667, 0.5395], ["N", 0.5, 0.5, 0.5395], ["N", 0.6667, 0.8333, 0.5395], ["N", 0.5, 0.0, 0.5395], ["N", 0.6667, 0.3333, 0.5395], ["N", 0.8333, 0.6667, 0.5395], ["N", 0.8333, 0.1667, 0.5395], ["Ga", 0.0, 0.5, 0.4969], ["Ga", 0.1667, 0.8333, 0.4969], ["Ga", 0.0, 0.0, 0.4969], ["Ga", 0.1667, 0.3333, 0.4969], ["Ga", 0.3333, 0.6667, 0.4969], ["Ga", 0.3333, 0.1667, 0.4969], ["Ga", 0.5, 0.5, 0.4969], ["Ga", 0.6667, 0.8333, 0.4969], ["Ga", 0.5, 0.0, 0.4969], ["Ga", 0.6667, 0.3333, 0.4969], ["Ga", 0.8333, 0.6667, 0.4969], ["Ga", 0.8333, 0.1667, 0.4969], ["N", 0.1667, 0.6667, 0.483], ["N", 0.3333, 1.0, 0.483], ["N", 0.1667, 0.1667, 0.483], ["N", 0.3333, 0.5, 0.483], ["N", 0.5, 0.8333, 0.483], ["N", 0.5, 0.3333, 0.483], ["N", 0.6667, 0.6667, 0.483], ["N", 0.8333, 1.0, 0.483], ["N", 0.6667, 0.1667, 0.483], ["N", 0.8333, 0.5, 0.483], ["N", 0.0, 0.8333, 0.483], ["N", 1.0, 0.3333, 0.483], ["Ga", 0.1667, 0.6667, 0.4405], ["Ga", 0.3333, 1.0, 0.4405], ["Ga", 0.1667, 0.1667, 0.4405], ["Ga", 0.3333, 0.5, 0.4405], ["Ga", 0.5, 0.8333, 0.4405], ["Ga", 0.5, 0.3333, 0.4405], ["Ga", 0.6667, 0.6667, 0.4405], ["Ga", 0.8333, 1.0, 0.4405], ["Ga", 0.6667, 0.1667, 0.4405], ["Ga", 0.8333, 0.5, 0.4405], ["Ga", 0.0, 0.8333, 0.4405], ["Ga", 1.0, 0.3333, 0.4405], ["N", 0.0, 0.5, 0.4266], ["N", 0.1667, 0.8333, 0.4266], ["N", 0.0, 0.0, 0.4266], ["N", 0.1667, 0.3333, 0.4266], ["N", 0.3333, 0.6667, 0.4266], ["N", 0.3333, 0.1667, 0.4266], ["N", 0.5, 0.5, 0.4266], ["N", 0.6667, 0.8333, 0.4266], ["N", 0.5, 0.0, 0.4266], ["N", 0.6667, 0.3333, 0.4266], ["N", 0.8333, 0.6667, 0.4266], ["N", 0.8333, 0.1667, 0.4266], ["Ga", 0.0, 0.5, 0.384], ["Ga", 0.1667, 0.8333, 0.384], ["Ga", 0.0, 0.0, 0.384], ["Ga", 0.1667, 0.3333, 0.384], ["Ga", 0.3333, 0.6667, 0.384], ["Ga", 0.3333, 0.1667, 0.384], ["Ga", 0.5, 0.5, 0.384], ["Ga", 0.6667, 0.8333, 0.384], ["Ga", 0.5, 0.0, 0.384], ["Ga", 0.6667, 0.3333, 0.384], ["Ga", 0.8333, 0.6667, 0.384], ["Ga", 0.8333, 0.1667, 0.384], ["N", 0.1667, 0.6667, 0.3701], ["N", 0.3333, 1.0, 0.3701], ["N", 0.1667, 0.1667, 0.3701], ["N", 0.3333, 0.5, 0.3701], ["N", 0.5, 0.8333, 0.3701], ["N", 0.5, 0.3333, 0.3701], ["N", 0.6667, 0.6667, 0.3701], ["N", 0.8333, 1.0, 0.3701], ["N", 0.6667, 0.1667, 0.3701], ["N", 0.8333, 0.5, 0.3701], ["N", 0.0, 0.8333, 0.3701], ["N", 1.0, 0.3333, 0.3701], ["H", 0.3333, 1.0, 0.348], ["H", 0.1667, 0.1667, 0.348], ["H", 0.3333, 0.5, 0.348], ["H", 0.5, 0.8333, 0.348], ["H", 0.6667, 0.6667, 0.348], ["H", 0.6667, 0.1667, 0.348], ["H", 0.8333, 0.5, 0.348], ["H", 0.0, 0.8333, 0.348], ["H", 1.0, 0.3333, 0.348], ["Ga", 0.0138, 0.4996, 0.0], ["Ga", 0.1713, 0.831, 0.9966], ["Ga", 0.001, 0.9996, 0.9982], ["Ga", 0.1603, 0.3212, 0.0016], ["Ga", 0.3332, 0.6647, 0.0011], ["Ga", 0.3245, 0.1619, 0.002], ["Ga", 0.4856, 0.4862, 0.9992], ["Ga", 0.6686, 0.8411, 0.9993], ["Ga", 0.5013, 0.0009, 0.0084], ["Ga", 0.662, 0.3334, 0.001], ["Ga", 0.837, 0.6631, 0.9985], ["Ga", 0.8357, 0.1688, 0.9976], ["N", 0.1701, 0.6701, 0.0144], ["N", 0.3323, 0.9978, 0.0139], ["N", 0.1606, 0.1586, 0.0163], ["N", 0.3264, 0.4937, 0.0144], ["N", 0.5013, 0.8335, 0.015], ["N", 0.4937, 0.3277, 0.0149], ["N", 0.6623, 0.6628, 0.0105], ["N", 0.8364, 0.0024, 0.013], ["N", 0.6687, 0.1682, 0.0139], ["N", 0.8382, 0.4972, 0.0128], ["N", 0.0032, 0.833, 0.0118], ["N", 0.9984, 0.3285, 0.0147], ["Ga", 0.1667, 0.6674, 0.0564], ["Ga", 0.3308, 0.9991, 0.0572], ["Ga", 0.1651, 0.1655, 0.0575], ["Ga", 0.3323, 0.4986, 0.0566], ["Ga", 0.5004, 0.8314, 0.0577], ["Ga", 0.4991, 0.333, 0.0569], ["Ga", 0.6662, 0.6659, 0.0551], ["Ga", 0.8349, 0.0012, 0.0557], ["Ga", 0.6697, 0.169, 0.0572], ["Ga", 0.8351, 0.5005, 0.0558], ["Ga", 0.0009, 0.834, 0.0552], ["Ga", 0.9998, 0.3327, 0.0566], ["N", 0.0, 0.5, 0.0704], ["N", 0.1667, 0.8333, 0.0704], ["N", 0.0, 0.0, 0.0704], ["N", 0.1667, 0.3333, 0.0704], ["N", 0.3333, 0.6667, 0.0704], ["N", 0.3333, 0.1667, 0.0704], ["N", 0.5, 0.5, 0.0704], ["N", 0.6667, 0.8333, 0.0704], ["N", 0.5, 0.0, 0.0704], ["N", 0.6667, 0.3333, 0.0704], ["N", 0.8333, 0.6667, 0.0704], ["N", 0.8333, 0.1667, 0.0704], ["Ga", 0.0, 0.5, 0.1129], ["Ga", 0.1667, 0.8333, 0.1129], ["Ga", 0.0, 0.0, 0.1129], ["Ga", 0.1667, 0.3333, 0.1129], ["Ga", 0.3333, 0.6667, 0.1129], ["Ga", 0.3333, 0.1667, 0.1129], ["Ga", 0.5, 0.5, 0.1129], ["Ga", 0.6667, 0.8333, 0.1129], ["Ga", 0.5, 0.0, 0.1129], ["Ga", 0.6667, 0.3333, 0.1129], ["Ga", 0.8333, 0.6667, 0.1129], ["Ga", 0.8333, 0.1667, 0.1129], ["N", 0.1667, 0.6667, 0.1268], ["N", 0.3333, 1.0, 0.1268], ["N", 0.1667, 0.1667, 0.1268], ["N", 0.3333, 0.5, 0.1268], ["N", 0.5, 0.8333, 0.1268], ["N", 0.5, 0.3333, 0.1268], ["N", 0.6667, 0.6667, 0.1268], ["N", 0.8333, 1.0, 0.1268], ["N", 0.6667, 0.1667, 0.1268], ["N", 0.8333, 0.5, 0.1268], ["N", 0.0, 0.8333, 0.1268], ["N", 1.0, 0.3333, 0.1268], ["Ga", 0.1667, 0.6667, 0.1694], ["Ga", 0.3333, 1.0, 0.1694], ["Ga", 0.1667, 0.1667, 0.1694], ["Ga", 0.3333, 0.5, 0.1694], ["Ga", 0.5, 0.8333, 0.1694], ["Ga", 0.5, 0.3333, 0.1694], ["Ga", 0.6667, 0.6667, 0.1694], ["Ga", 0.8333, 1.0, 0.1694], ["Ga", 0.6667, 0.1667, 0.1694], ["Ga", 0.8333, 0.5, 0.1694], ["Ga", 0.0, 0.8333, 0.1694], ["Ga", 1.0, 0.3333, 0.1694], ["N", 0.0, 0.5, 0.1833], ["N", 0.1667, 0.8333, 0.1833], ["N", 0.0, 0.0, 0.1833], ["N", 0.1667, 0.3333, 0.1833], ["N", 0.3333, 0.6667, 0.1833], ["N", 0.3333, 0.1667, 0.1833], ["N", 0.5, 0.5, 0.1833], ["N", 0.6667, 0.8333, 0.1833], ["N", 0.5, 0.0, 0.1833], ["N", 0.6667, 0.3333, 0.1833], ["N", 0.8333, 0.6667, 0.1833], ["N", 0.8333, 0.1667, 0.1833], ["Ga", 0.0, 0.5, 0.2258], ["Ga", 0.1667, 0.8333, 0.2258], ["Ga", 0.0, 0.0, 0.2258], ["Ga", 0.1667, 0.3333, 0.2258], ["Ga", 0.3333, 0.6667, 0.2258], ["Ga", 0.3333, 0.1667, 0.2258], ["Ga", 0.5, 0.5, 0.2258], ["Ga", 0.6667, 0.8333, 0.2258], ["Ga", 0.5, 0.0, 0.2258], ["Ga", 0.6667, 0.3333, 0.2258], ["Ga", 0.8333, 0.6667, 0.2258], ["Ga", 0.8333, 0.1667, 0.2258], ["N", 0.1667, 0.6667, 0.2397], ["N", 0.3333, 1.0, 0.2397], ["N", 0.1667, 0.1667, 0.2397], ["N", 0.3333, 0.5, 0.2397], ["N", 0.5, 0.8333, 0.2397], ["N", 0.5, 0.3333, 0.2397], ["N", 0.6667, 0.6667, 0.2397], ["N", 0.8333, 1.0, 0.2397], ["N", 0.6667, 0.1667, 0.2397], ["N", 0.8333, 0.5, 0.2397], ["N", 0.0, 0.8333, 0.2397], ["N", 1.0, 0.3333, 0.2397], ["H", 0.3333, 1.0, 0.2619], ["H", 0.1667, 0.1667, 0.2619], ["H", 0.3333, 0.5, 0.2619], ["H", 0.5, 0.8333, 0.2619], ["H", 0.6667, 0.6667, 0.2619], ["H", 0.6667, 0.1667, 0.2619], ["H", 0.8333, 0.5, 0.2619], ["H", 0.0, 0.8333, 0.2619], ["H", 1.0, 0.3333, 0.2619], ["O", 0.3597, 0.7383, 0.7929], ["La", 0.5129, 0.7787, 0.6806], ["La", 0.1995, 0.2252, 0.863], ["La", 0.9721, 0.4545, 0.7943], ["B", 0.2012, 0.5795, 0.6612], ["B", 0.6306, 0.456, 0.881], ["O", 0.057, 0.491, 0.9614], ["B", 0.4881, 0.8305, 0.781], ["O", 0.0796, 0.7911, 0.7715], ["O", 0.1649, 0.1461, 0.7157], ["O", 0.8796, 0.8911, 0.7667], ["La", 0.7986, 0.0504, 0.8312], ["La", 0.4574, 0.2633, 0.93], ["O", 0.2768, 0.1408, 0.963], ["O", 0.6617, 0.961, 0.8748], ["O", 0.6058, 0.9179, 0.7968], ["O", 0.1925, 0.18, 0.9182], ["O", 0.7726, 0.451, 0.7247], ["O", 0.2285, 0.5586, 0.6896], ["O", 0.3599, 0.6724, 0.9624], ["La", 0.598, 0.7163, 0.868], ["O", 0.6739, 0.8738, 0.9596], ["O", 0.9148, 0.192, 0.7842], ["O", 0.334, 0.4421, 0.8379], ["O", 0.5885, 0.634, 0.7122], ["O", 0.0186, 0.6639, 0.8292], ["O", 0.6189, 0.2695, 0.7587], ["O", 0.0228, 0.0224, 0.9566], ["O", 0.3534, 0.6536, 0.8547], ["O", 0.1087, 0.2732, 0.65], ["B", 0.7215, 0.4016, 0.7522], ["O", 0.1609, 0.8127, 0.6475], ["O", 0.486, 0.3044, 0.7019], ["B", 0.1604, 0.1552, 0.9497], ["O", 0.1147, 0.3854, 0.8872], ["O", 0.32, 0.6581, 0.6453], ["B", 0.9827, 0.2742, 0.8851], ["O", 0.8924, 0.828, 0.6912], ["O", 0.3102, 0.1543, 0.6524], ["O", 0.3742, 0.4453, 0.7326], ["O", 0.9622, 0.1487, 0.8737], ["O", 0.9777, 0.6093, 0.906], ["O", 0.4714, 0.6898, 0.9107], ["La", 0.3046, 0.3442, 0.6794], ["La", 0.9867, 0.8629, 0.8108], ["La", 0.9899, 0.4491, 0.7054], ["O", 0.5343, 0.0932, 0.923], ["O", 0.7979, 0.8486, 0.8351], ["La", 0.8869, 0.7184, 0.7398], ["O", 0.8312, 0.1881, 0.9583], ["O", 0.7857, 0.4954, 0.7754], ["O", 0.846, 0.6625, 0.9583], ["O", 0.3488, 0.9921, 0.7193], ["O", 0.7751, 0.2981, 0.8303], ["O", 0.5513, 0.6066, 0.7639], ["B", 0.0259, 0.1704, 0.7871], ["O", 0.9627, 0.1657, 0.7237], ["O", 0.9807, 0.9511, 0.6479], ["La", 0.0171, 0.8147, 0.927], ["O", 0.4027, 0.3131, 0.7892], ["La", 0.905, 0.4968, 0.8644], ["La", 0.8479, 0.4017, 0.9381], ["O", 0.838, 0.6961, 0.6474], ["La", 0.2714, 0.7975, 0.8368], ["B", 0.5078, 0.5636, 0.7361], ["La", 0.5781, 0.1147, 0.8751], ["B", 0.343, 0.0887, 0.8405], ["La", 0.378, 0.1988, 0.7444], ["O", 0.6416, 0.3416, 0.9619], ["O", 0.1494, 0.2739, 0.9621], ["La", 0.7438, 0.9821, 0.751], ["O", 0.6739, 0.9821, 0.7031], ["O", 0.4468, 0.4527, 0.9593], ["B", 0.2778, 0.5284, 0.8413], ["O", 0.353, 0.9022, 0.8807], ["O", 0.8282, 0.2556, 0.6808], ["La", 0.8793, 0.084, 0.6742], ["O", 0.051, 0.128, 0.8131], ["O", 0.8028, 0.8141, 0.9079], ["O", 0.1076, 0.506, 0.755], ["O", 0.5031, 0.9818, 0.6525], ["La", 0.3986, 0.8508, 0.9279], ["O", 0.8656, 0.2754, 0.8948], ["O", 0.674, 0.3694, 0.8935], ["La", 0.5846, 0.155, 0.6862], ["La", 0.241, 0.7655, 0.745], ["La", 0.2453, 0.4775, 0.9344], ["La", 0.1791, 0.9456, 0.6818], ["La", 0.5899, 0.3384, 0.8124], ["O", 0.6835, 0.5136, 0.8542], ["La", 0.3249, 0.4717, 0.7823], ["O", 0.5439, 0.4861, 0.8966], ["O", 0.4938, 0.509, 0.6509], ["O", 0.4104, 0.2085, 0.858], ["La", 0.6308, 0.66, 0.9406], ["O", 0.4941, 0.8384, 0.7509], ["O", 0.1995, 0.8375, 0.957], ["B", 0.8956, 0.8222, 0.6615], ["O", 0.4289, 0.0586, 0.8244], ["O", 0.0654, 0.5175, 0.6511], ["O", 0.6596, 0.3402, 0.6508], ["O", 0.1999, 0.0085, 0.8407], ["B", 0.0787, 0.1683, 0.7335], ["O", 0.1566, 0.4943, 0.8258], ["O", 0.0539, 0.6952, 0.7126], ["La", 0.6725, 0.5135, 0.6799], ["O", 0.6922, 0.859, 0.6496], ["O", 0.1201, 0.1977, 0.7634], ["La", 0.8221, 0.03, 0.9236]]}, "structure_after_r2scan": {"lattice_angstrom": [[9.567, 5.524, 0.0], [-9.567, 5.524, 0.0], [0.0, 0.0, 46.008]], "sites_fractional": [["Ga", 0.009, 0.5059, 0.612], ["Ga", 0.1688, 0.8305, 0.6088], ["Ga", 0.004, 0.9945, 0.6086], ["Ga", 0.1569, 0.3208, 0.6116], ["Ga", 0.3307, 0.6626, 0.6051], ["Ga", 0.333, 0.1633, 0.6127], ["Ga", 0.4977, 0.4984, 0.6103], ["Ga", 0.6701, 0.8337, 0.6098], ["Ga", 0.4961, 0.9933, 0.6129], ["Ga", 0.6664, 0.335, 0.6121], ["Ga", 0.8363, 0.6692, 0.6073], ["Ga", 0.8325, 0.1682, 0.6019], ["N", 0.1653, 0.6643, 0.5936], ["N", 0.3369, 0.0006, 0.5964], ["N", 0.1667, 0.1622, 0.596], ["N", 0.3264, 0.4898, 0.5959], ["N", 0.5025, 0.8324, 0.5958], ["N", 0.4995, 0.3316, 0.5968], ["N", 0.6657, 0.6656, 0.5954], ["N", 0.8379, 0.0021, 0.5955], ["N", 0.663, 0.1649, 0.597], ["N", 0.838, 0.4997, 0.5976], ["N", 0.0024, 0.8316, 0.5939], ["N", 0.9999, 0.3361, 0.5959], ["Ga", 0.1656, 0.6666, 0.5525], ["Ga", 0.334, 0.0009, 0.5543], ["Ga", 0.1678, 0.1665, 0.5539], ["Ga", 0.3326, 0.4974, 0.5537], ["Ga", 0.5008, 0.8345, 0.5536], ["Ga", 0.4991, 0.3326, 0.5545], ["Ga", 0.6657, 0.666, 0.5534], ["Ga", 0.8342, 0.9986, 0.5526], ["Ga", 0.6631, 0.1664, 0.5535], ["Ga", 0.8344, 0.4995, 0.5544], ["Ga", 0.0009, 0.8332, 0.5525], ["Ga", 0.0028, 0.3365, 0.553], ["N", 0.0, 0.5, 0.5395], ["N", 0.1667, 0.8333, 0.5395], ["N", 0.0, 0.0, 0.5395], ["N", 0.1667, 0.3333, 0.5395], ["N", 0.3333, 0.6667, 0.5395], ["N", 0.3333, 0.1667, 0.5395], ["N", 0.5, 0.5, 0.5395], ["N", 0.6667, 0.8333, 0.5395], ["N", 0.5, 0.0, 0.5395], ["N", 0.6667, 0.3333, 0.5395], ["N", 0.8333, 0.6667, 0.5395], ["N", 0.8333, 0.1667, 0.5395], ["Ga", 0.0, 0.5, 0.4969], ["Ga", 0.1667, 0.8333, 0.4969], ["Ga", 0.0, 0.0, 0.4969], ["Ga", 0.1667, 0.3333, 0.4969], ["Ga", 0.3333, 0.6667, 0.4969], ["Ga", 0.3333, 0.1667, 0.4969], ["Ga", 0.5, 0.5, 0.4969], ["Ga", 0.6667, 0.8333, 0.4969], ["Ga", 0.5, 0.0, 0.4969], ["Ga", 0.6667, 0.3333, 0.4969], ["Ga", 0.8333, 0.6667, 0.4969], ["Ga", 0.8333, 0.1667, 0.4969], ["N", 0.1667, 0.6667, 0.483], ["N", 0.3333, 1.0, 0.483], ["N", 0.1667, 0.1667, 0.483], ["N", 0.3333, 0.5, 0.483], ["N", 0.5, 0.8333, 0.483], ["N", 0.5, 0.3333, 0.483], ["N", 0.6667, 0.6667, 0.483], ["N", 0.8333, 1.0, 0.483], ["N", 0.6667, 0.1667, 0.483], ["N", 0.8333, 0.5, 0.483], ["N", 0.0, 0.8333, 0.483], ["N", 1.0, 0.3333, 0.483], ["Ga", 0.1667, 0.6667, 0.4405], ["Ga", 0.3333, 1.0, 0.4405], ["Ga", 0.1667, 0.1667, 0.4405], ["Ga", 0.3333, 0.5, 0.4405], ["Ga", 0.5, 0.8333, 0.4405], ["Ga", 0.5, 0.3333, 0.4405], ["Ga", 0.6667, 0.6667, 0.4405], ["Ga", 0.8333, 1.0, 0.4405], ["Ga", 0.6667, 0.1667, 0.4405], ["Ga", 0.8333, 0.5, 0.4405], ["Ga", 0.0, 0.8333, 0.4405], ["Ga", 1.0, 0.3333, 0.4405], ["N", 0.0, 0.5, 0.4266], ["N", 0.1667, 0.8333, 0.4266], ["N", 0.0, 0.0, 0.4266], ["N", 0.1667, 0.3333, 0.4266], ["N", 0.3333, 0.6667, 0.4266], ["N", 0.3333, 0.1667, 0.4266], ["N", 0.5, 0.5, 0.4266], ["N", 0.6667, 0.8333, 0.4266], ["N", 0.5, 0.0, 0.4266], ["N", 0.6667, 0.3333, 0.4266], ["N", 0.8333, 0.6667, 0.4266], ["N", 0.8333, 0.1667, 0.4266], ["Ga", 0.0, 0.5, 0.384], ["Ga", 0.1667, 0.8333, 0.384], ["Ga", 0.0, 0.0, 0.384], ["Ga", 0.1667, 0.3333, 0.384], ["Ga", 0.3333, 0.6667, 0.384], ["Ga", 0.3333, 0.1667, 0.384], ["Ga", 0.5, 0.5, 0.384], ["Ga", 0.6667, 0.8333, 0.384], ["Ga", 0.5, 0.0, 0.384], ["Ga", 0.6667, 0.3333, 0.384], ["Ga", 0.8333, 0.6667, 0.384], ["Ga", 0.8333, 0.1667, 0.384], ["N", 0.1667, 0.6667, 0.3701], ["N", 0.3333, 1.0, 0.3701], ["N", 0.1667, 0.1667, 0.3701], ["N", 0.3333, 0.5, 0.3701], ["N", 0.5, 0.8333, 0.3701], ["N", 0.5, 0.3333, 0.3701], ["N", 0.6667, 0.6667, 0.3701], ["N", 0.8333, 1.0, 0.3701], ["N", 0.6667, 0.1667, 0.3701], ["N", 0.8333, 0.5, 0.3701], ["N", 0.0, 0.8333, 0.3701], ["N", 1.0, 0.3333, 0.3701], ["H", 0.3333, 1.0, 0.348], ["H", 0.1667, 0.1667, 0.348], ["H", 0.3333, 0.5, 0.348], ["H", 0.5, 0.8333, 0.348], ["H", 0.6667, 0.6667, 0.348], ["H", 0.6667, 0.1667, 0.348], ["H", 0.8333, 0.5, 0.348], ["H", 0.0, 0.8333, 0.348], ["H", 1.0, 0.3333, 0.348], ["Ga", 0.0147, 0.5031, 0.0002], ["Ga", 0.1728, 0.8345, 0.9968], ["Ga", 0.0035, 0.0039, 0.9981], ["Ga", 0.1613, 0.3253, 0.0015], ["Ga", 0.3332, 0.6679, 0.0018], ["Ga", 0.3263, 0.166, 0.0021], ["Ga", 0.4873, 0.491, 0.9991], ["Ga", 0.6691, 0.8444, 0.999], ["Ga", 0.5025, 0.0044, 0.0083], ["Ga", 0.6633, 0.3385, 0.001], ["Ga", 0.8395, 0.6676, 0.9985], ["Ga", 0.8367, 0.1726, 0.9978], ["N", 0.1705, 0.6732, 0.0149], ["N", 0.3337, 0.0018, 0.0143], ["N", 0.162, 0.1627, 0.0163], ["N", 0.3275, 0.497, 0.0146], ["N", 0.5028, 0.8371, 0.0153], ["N", 0.4949, 0.332, 0.0151], ["N", 0.6641, 0.6667, 0.0107], ["N", 0.8377, 0.0055, 0.013], ["N", 0.6695, 0.1723, 0.014], ["N", 0.8399, 0.5013, 0.0131], ["N", 0.0051, 0.8372, 0.0122], ["N", 0.9999, 0.3318, 0.015], ["Ga", 0.1665, 0.6677, 0.0565], ["Ga", 0.3308, 0.9995, 0.0571], ["Ga", 0.165, 0.1659, 0.0574], ["Ga", 0.3323, 0.4988, 0.0565], ["Ga", 0.5006, 0.832, 0.0576], ["Ga", 0.4992, 0.3335, 0.0568], ["Ga", 0.6663, 0.6664, 0.0548], ["Ga", 0.8351, 0.0015, 0.0555], ["Ga", 0.6698, 0.1696, 0.057], ["Ga", 0.8354, 0.5011, 0.0557], ["Ga", 0.0011, 0.8345, 0.0551], ["Ga", 0.0, 0.3331, 0.0565], ["N", 0.0, 0.5, 0.0704], ["N", 0.1667, 0.8333, 0.0704], ["N", 0.0, 0.0, 0.0704], ["N", 0.1667, 0.3333, 0.0704], ["N", 0.3333, 0.6667, 0.0704], ["N", 0.3333, 0.1667, 0.0704], ["N", 0.5, 0.5, 0.0704], ["N", 0.6667, 0.8333, 0.0704], ["N", 0.5, 0.0, 0.0704], ["N", 0.6667, 0.3333, 0.0704], ["N", 0.8333, 0.6667, 0.0704], ["N", 0.8333, 0.1667, 0.0704], ["Ga", 0.0, 0.5, 0.1129], ["Ga", 0.1667, 0.8333, 0.1129], ["Ga", 0.0, 0.0, 0.1129], ["Ga", 0.1667, 0.3333, 0.1129], ["Ga", 0.3333, 0.6667, 0.1129], ["Ga", 0.3333, 0.1667, 0.1129], ["Ga", 0.5, 0.5, 0.1129], ["Ga", 0.6667, 0.8333, 0.1129], ["Ga", 0.5, 0.0, 0.1129], ["Ga", 0.6667, 0.3333, 0.1129], ["Ga", 0.8333, 0.6667, 0.1129], ["Ga", 0.8333, 0.1667, 0.1129], ["N", 0.1667, 0.6667, 0.1268], ["N", 0.3333, 1.0, 0.1268], ["N", 0.1667, 0.1667, 0.1268], ["N", 0.3333, 0.5, 0.1268], ["N", 0.5, 0.8333, 0.1268], ["N", 0.5, 0.3333, 0.1268], ["N", 0.6667, 0.6667, 0.1268], ["N", 0.8333, 1.0, 0.1268], ["N", 0.6667, 0.1667, 0.1268], ["N", 0.8333, 0.5, 0.1268], ["N", 0.0, 0.8333, 0.1268], ["N", 1.0, 0.3333, 0.1268], ["Ga", 0.1667, 0.6667, 0.1694], ["Ga", 0.3333, 1.0, 0.1694], ["Ga", 0.1667, 0.1667, 0.1694], ["Ga", 0.3333, 0.5, 0.1694], ["Ga", 0.5, 0.8333, 0.1694], ["Ga", 0.5, 0.3333, 0.1694], ["Ga", 0.6667, 0.6667, 0.1694], ["Ga", 0.8333, 1.0, 0.1694], ["Ga", 0.6667, 0.1667, 0.1694], ["Ga", 0.8333, 0.5, 0.1694], ["Ga", 0.0, 0.8333, 0.1694], ["Ga", 1.0, 0.3333, 0.1694], ["N", 0.0, 0.5, 0.1833], ["N", 0.1667, 0.8333, 0.1833], ["N", 0.0, 0.0, 0.1833], ["N", 0.1667, 0.3333, 0.1833], ["N", 0.3333, 0.6667, 0.1833], ["N", 0.3333, 0.1667, 0.1833], ["N", 0.5, 0.5, 0.1833], ["N", 0.6667, 0.8333, 0.1833], ["N", 0.5, 0.0, 0.1833], ["N", 0.6667, 0.3333, 0.1833], ["N", 0.8333, 0.6667, 0.1833], ["N", 0.8333, 0.1667, 0.1833], ["Ga", 0.0, 0.5, 0.2258], ["Ga", 0.1667, 0.8333, 0.2258], ["Ga", 0.0, 0.0, 0.2258], ["Ga", 0.1667, 0.3333, 0.2258], ["Ga", 0.3333, 0.6667, 0.2258], ["Ga", 0.3333, 0.1667, 0.2258], ["Ga", 0.5, 0.5, 0.2258], ["Ga", 0.6667, 0.8333, 0.2258], ["Ga", 0.5, 0.0, 0.2258], ["Ga", 0.6667, 0.3333, 0.2258], ["Ga", 0.8333, 0.6667, 0.2258], ["Ga", 0.8333, 0.1667, 0.2258], ["N", 0.1667, 0.6667, 0.2397], ["N", 0.3333, 1.0, 0.2397], ["N", 0.1667, 0.1667, 0.2397], ["N", 0.3333, 0.5, 0.2397], ["N", 0.5, 0.8333, 0.2397], ["N", 0.5, 0.3333, 0.2397], ["N", 0.6667, 0.6667, 0.2397], ["N", 0.8333, 1.0, 0.2397], ["N", 0.6667, 0.1667, 0.2397], ["N", 0.8333, 0.5, 0.2397], ["N", 0.0, 0.8333, 0.2397], ["N", 1.0, 0.3333, 0.2397], ["H", 0.3333, 1.0, 0.2619], ["H", 0.1667, 0.1667, 0.2619], ["H", 0.3333, 0.5, 0.2619], ["H", 0.5, 0.8333, 0.2619], ["H", 0.6667, 0.6667, 0.2619], ["H", 0.6667, 0.1667, 0.2619], ["H", 0.8333, 0.5, 0.2619], ["H", 0.0, 0.8333, 0.2619], ["H", 1.0, 0.3333, 0.2619], ["O", 0.362, 0.7936, 0.7972], ["La", 0.5117, 0.7812, 0.678], ["La", 0.2091, 0.2425, 0.864], ["La", 0.9934, 0.5247, 0.7943], ["B", 0.2003, 0.5775, 0.661], ["B", 0.6287, 0.4641, 0.8803], ["O", 0.0574, 0.4966, 0.9619], ["B", 0.4948, 0.8966, 0.7898], ["O", 0.0802, 0.7658, 0.7743], ["O", 0.1596, 0.137, 0.7157], ["O", 0.8754, 0.879, 0.7677], ["La", 0.815, 0.0807, 0.8336], ["La", 0.4617, 0.2753, 0.9301], ["O", 0.2831, 0.1523, 0.9633], ["O", 0.6724, 0.9767, 0.8786], ["O", 0.613, 0.9342, 0.8058], ["O", 0.2007, 0.1928, 0.9186], ["O", 0.7871, 0.4678, 0.7246], ["O", 0.2323, 0.5553, 0.6889], ["O", 0.3588, 0.6803, 0.9634], ["La", 0.6104, 0.7369, 0.8682], ["O", 0.6722, 0.878, 0.9597], ["O", 0.9055, 0.1713, 0.7836], ["O", 0.3201, 0.4478, 0.8363], ["O", 0.545, 0.6136, 0.7076], ["O", 0.0191, 0.6933, 0.8336], ["O", 0.6243, 0.2852, 0.7572], ["O", 0.0294, 0.0318, 0.9568], ["O", 0.3693, 0.6693, 0.8545], ["O", 0.1076, 0.2718, 0.65], ["B", 0.726, 0.4175, 0.7517], ["O", 0.1618, 0.8129, 0.6472], ["O", 0.491, 0.3088, 0.7013], ["B", 0.1669, 0.1665, 0.9499], ["O", 0.1194, 0.4037, 0.8884], ["O", 0.3171, 0.6585, 0.6446], ["B", 0.9899, 0.2891, 0.8867], ["O", 0.8884, 0.8216, 0.6912], ["O", 0.3118, 0.1558, 0.6521], ["O", 0.3525, 0.4244, 0.7324], ["O", 0.9747, 0.1634, 0.8768], ["O", 0.981, 0.6175, 0.9071], ["O", 0.478, 0.6997, 0.9118], ["La", 0.3056, 0.3445, 0.6792], ["La", 0.9908, 0.8784, 0.8126], ["La", 0.9991, 0.4552, 0.7071], ["O", 0.5476, 0.1123, 0.9256], ["O", 0.814, 0.8755, 0.8373], ["La", 0.9126, 0.7287, 0.7395], ["O", 0.8338, 0.1949, 0.9588], ["O", 0.7806, 0.5131, 0.7748], ["O", 0.8554, 0.6746, 0.9588], ["O", 0.355, 0.0008, 0.7181], ["O", 0.7918, 0.325, 0.8293], ["O", 0.4482, 0.6566, 0.7507], ["B", 0.0248, 0.1675, 0.7874], ["O", 0.9569, 0.1538, 0.7254], ["O", 0.9815, 0.9501, 0.6485], ["La", 0.0278, 0.825, 0.9267], ["O", 0.4192, 0.3404, 0.7873], ["La", 0.9052, 0.5061, 0.8652], ["La", 0.8502, 0.4089, 0.9383], ["O", 0.8381, 0.6948, 0.6471], ["La", 0.2707, 0.8101, 0.842], ["B", 0.4508, 0.5666, 0.7301], ["La", 0.5837, 0.1262, 0.8777], ["B", 0.3511, 0.103, 0.8432], ["La", 0.3835, 0.2091, 0.7443], ["O", 0.6469, 0.3598, 0.9624], ["O", 0.1538, 0.2836, 0.9622], ["La", 0.7338, 0.9745, 0.7539], ["O", 0.6659, 0.9708, 0.7052], ["O", 0.45, 0.4633, 0.9595], ["B", 0.2816, 0.5475, 0.841], ["O", 0.3569, 0.9166, 0.8856], ["O", 0.8344, 0.2558, 0.684], ["La", 0.88, 0.0804, 0.6767], ["O", 0.0641, 0.149, 0.8145], ["O", 0.8118, 0.8246, 0.9085], ["O", 0.1184, 0.5122, 0.7568], ["O", 0.5076, 0.9882, 0.6525], ["La", 0.4185, 0.8663, 0.9303], ["O", 0.8687, 0.2871, 0.8946], ["O", 0.6763, 0.3814, 0.8935], ["La", 0.5886, 0.1585, 0.6878], ["La", 0.2757, 0.781, 0.7468], ["La", 0.2533, 0.4898, 0.9345], ["La", 0.1844, 0.9461, 0.6822], ["La", 0.5949, 0.3408, 0.8125], ["O", 0.6794, 0.5196, 0.8533], ["La", 0.2955, 0.4596, 0.7817], ["O", 0.5423, 0.4944, 0.8962], ["O", 0.4934, 0.509, 0.6501], ["O", 0.4182, 0.2233, 0.8602], ["La", 0.64, 0.6663, 0.9402], ["O", 0.511, 0.9533, 0.7624], ["O", 0.2067, 0.8482, 0.9577], ["B", 0.8958, 0.8202, 0.6615], ["O", 0.438, 0.0708, 0.8279], ["O", 0.0637, 0.5173, 0.6516], ["O", 0.6673, 0.3468, 0.6514], ["O", 0.2081, 0.0239, 0.8427], ["B", 0.0751, 0.1588, 0.7342], ["O", 0.1616, 0.529, 0.8269], ["O", 0.0818, 0.712, 0.7133], ["La", 0.6715, 0.5184, 0.6806], ["O", 0.6975, 0.8636, 0.6489], ["O", 0.1193, 0.1893, 0.7639], ["La", 0.8309, 0.0393, 0.9239]]}, "definitions": "The barrier for holes is the channel's valence edge less the insulator's, and that for electrons is the insulator's conduction edge less the channel's. By our own rule, the glass's valence edge passes over one filled level for every 20 anions, which in oxides usually puts it 0.2 to 0.7 eV under the highest, and with nitrogen can put it further. Its conduction edge passes over up to as many empty levels that are spread over fewer than ten atoms.", "run_times": ["r²SCAN and HSE06 on the channel's crystal (4 atoms): 11 s on 16 vCPUs (Intel Xeon).", "melt, quench and vibrations of the glass with PET-MAD, 6 runs (100 atoms): 1,218 to 2,133 s each on 4 vCPUs (AMD EPYC, Intel Xeon).", "r²SCAN relaxation of the glass in the DFT code, 6 runs (100 atoms): 133 to 934 s each on 16 vCPUs (AMD EPYC, Intel Xeon).", "levels of the glass in the DFT code, once with HSE06 and twice with dielectric-dependent PBE0, 6 runs (100 atoms): 219 to 405 s each on 16 vCPUs (AMD EPYC, Intel Xeon).", "melt and quench of the insulator on the channel with PET-MAD, 10 runs (277 atoms): 961 to 1,580 s each on 16 vCPUs (AMD EPYC, Intel Xeon).", "r²SCAN relaxation of the stack in the DFT code, 10 runs (367 atoms): 563 to 1,688 s each on 16 vCPUs (Intel Xeon)."]}